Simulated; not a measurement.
{"formula": "V2Ru5AlB2", "space_group": "P4/mbm", "property": "magnetic ordering temperature, exchange couplings and magnons", "method": {"name": "r²SCAN linear response, with a classical Monte Carlo", "program": "The DFT code and UppASD 6.0.2"}, "notes": ["The spins are turned slightly, with all the electrons free to relax, and the energy is mapped on E = −Σ J e·e over pairs of unit vectors, so a positive J favours parallel spins.", "The Curie–Weiss temperature is much rougher than an ordering temperature, and can have the wrong sign where couplings compete.", "A coupling's neighbours are the number of such pairs that an atom of its first site has, on average.", "The remaining notes are on the crystal's structure and ground state.", "r²SCAN can give a metal moments that are too large, or that the real one lacks, and can choose the wrong order."], "caution": "Some of these results are doubtful; see the notes after them.", "values": {"neel_temperature_K": 51, "mean_field_temperature_K": 121, "curie_weiss_temperature_K": 82, "model_keeps_the_order": true, "magnon_bandwidth_meV": 181, "fastest_magnon_speed_km_per_s": 17, "mean_spins_by_hirshfeld_partitioning_μB": {"V": 0.59}, "chief_couplings": [{"pair": "V–V", "distance_Å": 2.91, "neighbours": 2, "spins": "parallel", "J_meV": 11.1}, {"pair": "V–V", "distance_Å": 4.54, "neighbours": 1, "spins": "opposed", "J_meV": -4.1}, {"pair": "V–V", "distance_Å": 4.74, "neighbours": 4, "spins": "half opposed", "J_meV": -1.2}, {"pair": "V–V", "distance_Å": 5.39, "neighbours": 2, "spins": "opposed", "J_meV": 0.29}, {"pair": "V–V", "distance_Å": 5.56, "neighbours": 8, "spins": "half opposed", "J_meV": 1.1}, {"pair": "V–V", "distance_Å": 5.82, "neighbours": 2, "spins": "parallel", "J_meV": 3.0}]}, "structure": {"cell": {"a": 9.094, "c": 2.912}, "sites": [["V", "4g", 0.1764, 0.6764, 0], ["Ru", "2c", 0, 0.5, 0.5], ["Ru", "8j", 0.0726, 0.2127, 0.5], ["Al", "2a", 0, 0, 0], ["B", "4g", 0.374, 0.874, 0]], "relaxed_in": "r²SCAN", "starting_structure": "a calculated one from the Alexandria database"}, "ground_state": {"method": "r²SCAN", "program": "dft", "energy_above_hull_meV_per_atom": 75, "magnetic_order": "antiferromagnetic", "kind_of_order_is_decided_in_this_method": false}, "notes_on_the_results": {"notes": ["In this calculation it is a metal. The spins of V are given the atoms' own moments, by Hirshfeld's partitioning, since the DFT code's figure for the moment that turns with each is much smaller, or of the other sign. The magnons depend on that choice, and are rough.", "All of one atom's couplings add up to: V +31.4 meV. In such a sum each counts as positive where it favours this order. The model fades them out between 12 and 24 Å, and each sum is of the faded ones, though the chief couplings are given whole. In the model, parallel spins lie 5.1 meV per spin above this order, with the structure held.", "In the model this order is stable against every small turn, so no spiral, canting or other order lies lower.", "Moments this small change their size as they turn, which the model leaves out, so the temperatures may be wrong by a factor of two or more.", "The magnons are from linear spin-wave theory without anisotropy. The long waves' speed in the slowest direction couldn't be settled. The higher magnons would be broadened by the electrons' spin flips. The model holds these small moments at a fixed size, so its magnons may be far off.", "The response is on a k-mesh of 384 points, with a smearing of 0.1 eV.", "A metal's distant couplings converge slowly. In our test on 142 metals of up to 16 atoms, by the force theorem, a k-mesh 1.5 times as fine, with the couplings faded out by 36 Å, changed the mean-field temperature by a median 1%. It changed those stiffnesses and magnon speeds that we would give as values by a median 3%, and one in ten by over 14%, and it reversed the order's stability against small turns in 9 of the metals.", "The remaining notes are on the crystal's structure and ground state.", "The magnetic order is undecided, since the lowest states are too close to rank with confidence."]}, "run_times": {"this_property": ["r²SCAN single point (20 atoms, 81 k-points, spin-polarised, light settings): 17 s on 4 vCPUs (AMD EPYC).", "r²SCAN single point with exchange couplings (20 atoms, 384 k-points, spin-polarised): 25 min on 60 vCPUs (Intel Xeon).", "UppASD, classical Heisenberg Monte Carlo temperature scan with the model's ground state and spin waves (4 spins and 1,900 couplings per cell, supercells of some thousands of spins): 5.6 min on 2 vCPUs (AMD EPYC).", "Together these used 25 vCPU-hours."]}}